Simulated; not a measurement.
{"formula": "EuCu6P2", "space_group": "P4/mmm", "property": "plasma frequency and Fermi velocity", "method": {"name": "r²SCAN", "program": "The DFT code and BoltzTraP2 26.3.1", "known_error": "In our tests on 28 metals, its plasma frequencies missed the measured ones by 13% in the median and were mostly too high, most of all in the magnets Fe and FeSn, at 1.7 and 2.6 times the measured."}, "notes": ["BoltzTraP2 interpolated the bands from 385 irreducible k-points. The sums over the Fermi surface are at 300 K, without spin–orbit coupling. The plasma frequency is Drude's, unscreened. All electrons are taken to have one mean free path λ, which isn't calculated. Correlations that make electrons heavier are left out.", "These are the figures of the magnetic order that is given, and can change much with that order.", "The remaining notes are on the crystal's structure and ground state.", "r²SCAN puts Eu's filled 4f levels too high, which narrows the gap of a compound of divalent Eu or closes it, and its volume can be 5% too small. It also binds trivalent Eu too weakly, by about 0.6 eV for each Eu atom beyond its usual error, in our test against measurement.", "r²SCAN can choose the wrong magnetic order in a metal."], "structure": {"cell": {"a": 3.918, "c": 8.48}, "sites": [["Eu", "1a", 0, 0, 0], ["Cu", "1b", 0, 0, 0.5], ["Cu", "1d", 0.5, 0.5, 0.5], ["Cu", "4i", 0, 0.5, 0.3154], ["P", "2h", 0.5, 0.5, 0.1767]], "relaxed_in": "r²SCAN", "starting_structure": "a calculated one from the Alexandria database"}, "values": {"plasma_frequency_eV": 4.52, "rms_fermi_velocity_1e5_m_per_s": 5.56, "resistivity_times_mean_free_path_1e-16_ohm_m2": 15.2, "lowest_plasma_frequency_eV": 4.51, "highest_plasma_frequency_eV": 4.53, "resistivity_times_mean_free_path_along_best_axis_1e-16_ohm_m2": 14.5, "resistivity_times_mean_free_path_along_worst_axis_1e-16_ohm_m2": 17.0, "spin_polarisation_of_current_percent": -17}, "ground_state": {"method": "r²SCAN", "program": "dft", "energy_above_hull_meV_per_atom": 28, "magnetic_order": "ferromagnetic"}, "notes_on_the_results": {"notes": ["The plasma frequency is 4.53 eV in the ab plane and 4.51 along c, with a root mean square of 4.52.", "The resistivity times λ is 14.5 × 10⁻¹⁶ Ω m² in the ab plane and 17.0 along c, with a harmonic mean of 15.2.", "The mean plasma frequency is 2.91 eV for the majority spin and 3.47 eV for the minority spin, which add in squares. In these sums the two spins have 0.25 and 0.11 states per eV and atom, with root-mean-square velocities of 4.31 and 7.65 × 10⁵ m/s. With one relaxation time, the current's spin polarisation is 17%, in favour of the minority spin."]}, "run_times": {"this_property": ["r²SCAN single point with band energies, 5 runs (9 atoms, 648 k-points, spin-polarised): from 9 s (bands at 72 k-points) to 56 s (bands at 320 k-points) on 16 vCPUs, summing to 2.4 min.", "BoltzTraP2, band interpolation and Boltzmann transport, 3 runs (9 atoms, 15 bands): from 20 s (72 irreducible k-points) to 39 s (385 irreducible k-points) on 4 vCPUs (AMD EPYC), summing to 82 s.", "Together these used 44 vCPU-minutes."]}}